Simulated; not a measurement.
{"series": "Added F atoms in amorphous In–Ga–Zn oxide (In:Ga:Zn = 3:2:1)", "what_changes": "the site", "about": "These values are gathered from the members' own records, and the series may have further members that aren't given here. A pair of members is compared in the methods that have both. The methods disagree on it if two put it in opposite orders, each by more than any stated margin, and it's otherwise too close to tell if one is within that margin. Signs are counted likewise. A percentage is null where the mean size is within the margin. Agreement between methods doesn't show that they're right.", "quantities": [{"quantity": "the formation energy at charge −1, in eV", "methods_and_checks": ["Plane-wave PAW DFT in our DFT code, in periodic amorphous cells of about 72 metal atoms that a learned potential quenched and r²SCAN relaxed. r²SCAN found the structures, and the hybrids are single points there. DD-PBE0 has 1/ε∞ of exact exchange, and HISS is a double range-separated hybrid. Each site is an O that was chosen at random, apart from its cell's others. \"HSE06, relaxed\" is no single point, but has each structure converged again in HSE06. At each charge DFT relaxed starting structures about the site. Where a first round of those gave a form of the wanted sort, with an even number of electrons, a learned potential proposed more. The lowest form of that sort was taken, which needn't be the lowest in the cell. Where hops were searched, it then settled, step by step, into any lower minimum that it reaches with its charge kept, either over less than 0.2 eV or, if that minimum is no hop away, by a way no higher than its lowest hop. The film wasn't annealed about it. Only the ion F⁻ was searched, between the film's atoms or in the place of an O that it pushes out. The first starts lay within about 3.5 Å of the chosen O, and were followed wherever they relaxed to. A formation energy has the Fermi level at the same method's conduction edge, counts F from ½F₂ at rest, and has Kumagai and Oba's correction for a charge's images. A site that has no such form, as one that traps nothing, has no value. At 30 sites of ten such defects in three compositions, r²SCAN's search was repeated with up to twice the starts and other random shakes. Of their 55 forms, 51 kept their energy within 0.05 eV. The other four differed by 0.3 to 0.5 eV (20 to 35% of r²SCAN's mean gap), two each way, so a search can miss a lower form. In cells four times as large, relaxed again in r²SCAN at the lower cutoff and with no new search, 55 formation energies moved by 0.13 eV, and 39 levels by 0.12 (root mean squares; both about 9% of that gap). Those of charged added O, of two holes and of two trapped electrons moved by up to 0.5. At the same structures, 16 r²SCAN levels differed in VASP by 0.04 eV, and 47 formation energies by 0.08 (root mean squares; 3 and 6% of that gap). No energy or level of this defect in an amorphous film was compared with a measurement, so those and their trends with composition are unchecked. In crystals, the enthalpies of making ZnF₂ and GaF₃ from their metals' oxides and F₂, with O₂ given off, were compared with measured ones, at 298 K and with r²SCAN's harmonic modes. HSE06's were 2.5% off (0.05 eV for each F; a root mean square), within our bar of 0.2 eV, r²SCAN's and DD-PBE0's 3%, and HISS's 6%. HSE06's gap of amorphous InGaZnO₄ is 21% under measured ones, and DD-PBE0's and HISS's are 8 to 9% over."], "members": [{"member": "cell 1, site 157", "note": "Its own metals are InGaZn.", "r²SCAN": -3.15, "HSE06": -3.1, "DD-PBE0": -3.5, "HISS": -3.74, "HSE06, relaxed": -3.13}, {"member": "cell 1, site 159", "note": "Its own metals are InZn.", "r²SCAN": -2.99, "HSE06": -2.98, "DD-PBE0": -3.39, "HISS": -3.68, "HSE06, relaxed": -3.03}, {"member": "cell 2, site 109", "note": "Its own metals are In2Ga.", "r²SCAN": -3.08, "HSE06": -2.97, "DD-PBE0": -3.37, "HISS": -3.54, "HSE06, relaxed": -3.01}, {"member": "cell 2, site 82", "note": "Its own metals are InZn.", "r²SCAN": -2.67, "HSE06": -2.63, "DD-PBE0": -3.03, "HISS": -3.31, "HSE06, relaxed": -2.66}, {"member": "cell 3, site 118", "note": "Its own metals are InGa.", "r²SCAN": -3.06, "HSE06": -2.98, "DD-PBE0": -3.38, "HISS": -3.62, "HSE06, relaxed": -3.02}, {"member": "cell 3, site 141", "note": "Its own metals are In2Zn2.", "r²SCAN": -2.53, "HSE06": -2.51, "DD-PBE0": -2.93, "HISS": -3.27, "HSE06, relaxed": -2.56}, {"member": "cell 4, site 122", "note": "Its own metals are InGa.", "r²SCAN": -3.28, "HSE06": -3.32, "DD-PBE0": -3.73, "HISS": -4.04, "HSE06, relaxed": -3.38}, {"member": "cell 4, site 167", "note": "Its own metals are InZn2.", "r²SCAN": -2.9, "HSE06": -3.04, "DD-PBE0": -3.49, "HISS": -4.07, "HSE06, relaxed": -3.08}, {"member": "cell 5, site 109", "note": "Its own metals are In2. A form of it settled lower while its hops were searched.", "r²SCAN": -3.17, "HSE06": -3.17, "DD-PBE0": -3.58, "HISS": -3.98, "HSE06, relaxed": -3.19}, {"member": "cell 5, site 73", "note": "Its own metals are In2Ga.", "r²SCAN": -2.6, "HSE06": -2.45, "DD-PBE0": -2.84, "HISS": -3.01, "HSE06, relaxed": -2.48}, {"member": "cell 6, site 108", "note": "Its own metals are In2Zn.", "r²SCAN": -3.08, "HSE06": -3.09, "DD-PBE0": -3.51, "HISS": -3.84, "HSE06, relaxed": -3.12}, {"member": "cell 6, site 150", "note": "Its own metals are In2.", "r²SCAN": -3.52, "HSE06": -3.43, "DD-PBE0": -3.83, "HISS": -4.04, "HSE06, relaxed": -3.47}, {"member": "cell 7, site 76", "note": "Its own metals are In2Ga.", "r²SCAN": -2.98, "HSE06": -2.93, "DD-PBE0": -3.33, "HISS": -3.59, "HSE06, relaxed": -2.95}, {"member": "cell 7, site 80", "note": "Its own metals are In2Ga.", "r²SCAN": -2.98, "HSE06": -2.93, "DD-PBE0": -3.33, "HISS": -3.59, "HSE06, relaxed": -2.95}, {"member": "cell 8, site 107", "note": "Its own metals are InZn2. A form of it settled lower while its hops were searched.", "r²SCAN": -3.33, "HSE06": -3.34, "DD-PBE0": -3.75, "HISS": -4.06, "HSE06, relaxed": -3.37}, {"member": "cell 8, site 126", "note": "Its own metals are In2.", "r²SCAN": -2.92, "HSE06": -2.81, "DD-PBE0": -3.21, "HISS": -3.42, "HSE06, relaxed": -2.85}], "agreement": {"margin": 0.05, "all methods": {"on_each_member's_sign": {"agree": 16, "disagree": 0}, "on_each_pair's_order": {"agree": 89, "disagree": 12, "too_close_to_tell": 19}}, "HSE06 against r²SCAN": {"on_each_member's_sign": {"agree": 16, "disagree": 0}, "on_each_pair's_order": {"agree": 97, "disagree": 6, "too_close_to_tell": 17}, "mean_difference": 0.035, "mean_absolute_difference_as_percent_of_the_mean_size": 2.0, "mean_absolute_difference_in_changes_between_members_as_percent_of_their_mean_size": 26.1}, "DD-PBE0 against r²SCAN": {"on_each_member's_sign": {"agree": 16, "disagree": 0}, "on_each_pair's_order": {"agree": 96, "disagree": 6, "too_close_to_tell": 18}, "mean_difference": -0.373, "mean_absolute_difference_as_percent_of_the_mean_size": 12.4, "mean_absolute_difference_in_changes_between_members_as_percent_of_their_mean_size": 30.3}, "HISS against r²SCAN": {"on_each_member's_sign": {"agree": 16, "disagree": 0}, "on_each_pair's_order": {"agree": 89, "disagree": 12, "too_close_to_tell": 19}, "mean_difference": -0.66, "mean_absolute_difference_as_percent_of_the_mean_size": 21.9, "mean_absolute_difference_in_changes_between_members_as_percent_of_their_mean_size": 64.5}, "HSE06, relaxed against r²SCAN": {"on_each_member's_sign": {"agree": 16, "disagree": 0}, "on_each_pair's_order": {"agree": 100, "disagree": 5, "too_close_to_tell": 15}, "mean_difference": -0.000625, "mean_absolute_difference_as_percent_of_the_mean_size": 1.8, "mean_absolute_difference_in_changes_between_members_as_percent_of_their_mean_size": 27.1}}}, {"quantity": "the barrier of the lowest hop found at charge −1 (F moves to another place), in eV", "methods_and_checks": ["Plane-wave PAW DFT in our DFT code, in periodic amorphous cells of about 72 metal atoms that a learned potential quenched and r²SCAN relaxed. r²SCAN found the structures, and the hybrids are single points there. DD-PBE0 has 1/ε∞ of exact exchange, and HISS is a double range-separated hybrid. Each site is an O that was chosen at random, apart from its cell's others. \"HSE06, relaxed\" is no single point, but has each structure converged again in HSE06. At each charge DFT relaxed starting structures about the site. Where a first round of those gave a form of the wanted sort, with an even number of electrons, a learned potential proposed more. The lowest form of that sort was taken, which needn't be the lowest in the cell. Where hops were searched, it then settled, step by step, into any lower minimum that it reaches with its charge kept, either over less than 0.2 eV or, if that minimum is no hop away, by a way no higher than its lowest hop. The film wasn't annealed about it. Only the ion F⁻ was searched, between the film's atoms or in the place of an O that it pushes out. The first starts lay within about 3.5 Å of the chosen O, and were followed wherever they relaxed to. A hop moves the defect by over 1.5 Å, or changes which anions are bonded to each other. It keeps its charge all the way, and in r²SCAN has a barrier back of at least 0.15 eV. Ways on which the charge leaves for a band weren't aimed at, and don't count. A move of under 2.5 Å counts only if the ion both loses a metal and gains one. Changing places with an O was hardly searched. A hop may only cross the void that it's in, and leaving that can take several times as much, so the lowest doesn't show how mobile it is. A hop's barrier is r²SCAN's highest saddle over the start, with no zero-point energy or correction for images. Where it has several, those within 0.1 eV of that one were tested too, and some lower ones, as where its prefactor is large. Its rate adds the waiting time over any of them that lengthens the wait by a quarter or more in some method. An untested one may still be the slowest. A rate is along that one way, and counts no time in any minimum but the start. A hop's end may fall further. A single hop may be undone, so these aren't the activation energies of diffusion. A hop is a site's lowest of its sort in r²SCAN, even where the defect would sooner ionise. A site has no value where none of that sort was converged, and may have none where its search suggests a lower one, so those that have one needn't be typical. Nor has it one in a method in which the hop is shallow, with a filled level at its start or a counted saddle over the conduction edge or within 0.3 eV of it. Of a site's hops that end with the same sort of bonds among anions, only the lowest counts, and none does where a lower way was left unjoined. At 14 sites of seven such defects in two compositions, r²SCAN's search was repeated with about twice the starts and paths. Two, of F and Cl in an O's place, found lower starts and hadn't ended. Of the others' 14 lowest barriers, eight stayed within 0.05 eV, and six fell, by 3 to 23%, so a lower hop is often missed. Converged again in cells four times as large, in r²SCAN at the lower cutoff, 13 barriers moved by 0.06 eV (root mean square; 4% of their mean), and one of them by about 20%. Another, which moves 26 atoms, didn't converge there. At the same structures, 94 r²SCAN barriers, none of them O₂'s, differed in VASP by 0.05 eV (root mean square; 4% of their mean), and the oxide ion's by 9%. Against the RPA at the same structures, 131 barriers of F, Cl, N₂ and the oxide ion differed by 8% in r²SCAN, 4% in HSE06, 5% in DD-PBE0 and 14% in HISS (root mean squares, over their mean of 1.3 eV). These defects' prefactors weren't tested, and nor was the harmonic approximation. We know of no measured barrier or rate that is surely this defect's, so these values are unchecked."], "members": [{"member": "cell 1, site 157", "note": "Its own metals are InGaZn.", "r²SCAN": 1.15, "HSE06": 1.21, "DD-PBE0": 1.22, "HISS": 1.3, "HSE06, relaxed": 1.2}, {"member": "cell 1, site 159", "note": "Its own metals are InZn.", "r²SCAN": 0.87, "HSE06": 0.91, "DD-PBE0": 0.92, "HISS": 0.96, "HSE06, relaxed": 0.93}, {"member": "cell 2, site 109", "note": "Its own metals are In2Ga.", "r²SCAN": 0.76, "HSE06": 0.81, "DD-PBE0": 0.81, "HISS": 0.82, "HSE06, relaxed": 0.81}, {"member": "cell 2, site 82", "note": "Its own metals are InZn.", "r²SCAN": 0.51, "HSE06": 0.43, "DD-PBE0": 0.42, "HISS": 0.37}, {"member": "cell 3, site 118", "note": "Its own metals are InGa.", "r²SCAN": 0.63, "HSE06": 0.65, "DD-PBE0": 0.64, "HISS": 0.63, "HSE06, relaxed": 0.64}, {"member": "cell 3, site 141", "note": "Its own metals are In2Zn2.", "r²SCAN": 0.76, "HSE06": 0.84, "DD-PBE0": 0.86, "HISS": 0.94, "HSE06, relaxed": 0.83}, {"member": "cell 4, site 122", "note": "Its own metals are InGa.", "r²SCAN": 1.44, "HSE06": 1.49, "DD-PBE0": 1.49, "HISS": 1.48, "HSE06, relaxed": 1.52}, {"member": "cell 4, site 167", "note": "Its own metals are InZn2.", "r²SCAN": 0.85, "HSE06": 0.89, "DD-PBE0": 0.9, "HISS": 1.04, "HSE06, relaxed": 0.9}, {"member": "cell 5, site 109", "note": "Its own metals are In2.", "r²SCAN": 0.44, "HSE06": 0.49, "DD-PBE0": 0.5, "HISS": 0.62, "HSE06, relaxed": 0.5}, {"member": "cell 5, site 73", "note": "Its own metals are In3.", "r²SCAN": 0.9, "HSE06": 0.71, "DD-PBE0": 0.68, "HISS": 0.46, "HSE06, relaxed": 0.7}, {"member": "cell 6, site 108", "note": "Its own metals are In2Zn.", "r²SCAN": 0.95, "HSE06": 1.04, "DD-PBE0": 1.06, "HISS": 1.24, "HSE06, relaxed": 0.98}, {"member": "cell 6, site 150", "note": "Its own metals are In2.", "r²SCAN": 1.53, "HSE06": 1.57, "DD-PBE0": 1.58, "HISS": 1.68, "HSE06, relaxed": 1.56}, {"member": "cell 7, site 76", "note": "Its own metals are In2Ga.", "r²SCAN": 0.53, "HSE06": 0.59, "DD-PBE0": 0.59, "HISS": 0.63, "HSE06, relaxed": 0.59}, {"member": "cell 7, site 80", "note": "Its own metals are In2Ga.", "r²SCAN": 0.53, "HSE06": 0.59, "DD-PBE0": 0.59, "HISS": 0.63, "HSE06, relaxed": 0.59}, {"member": "cell 8, site 107", "note": "Its own metals are InZn2. It starts from a lower form than the first search's, into which it settled.", "r²SCAN": 1.03, "HSE06": 1.13, "DD-PBE0": 1.15, "HISS": 1.27, "HSE06, relaxed": 1.13}, {"member": "cell 8, site 126", "note": "Its own metals are In2.", "r²SCAN": 1.33, "HSE06": 1.33, "DD-PBE0": 1.34, "HISS": 1.4, "HSE06, relaxed": 1.33}], "agreement": {"margin": 0.05, "all methods": {"on_each_member's_sign": {"agree": 16, "disagree": 0}, "on_each_pair's_order": {"agree": 94, "disagree": 7, "too_close_to_tell": 19}}, "HSE06 against r²SCAN": {"on_each_member's_sign": {"agree": 16, "disagree": 0}, "on_each_pair's_order": {"agree": 108, "disagree": 3, "too_close_to_tell": 9}, "mean_difference": 0.0294, "mean_absolute_difference_as_percent_of_the_mean_size": 7.1, "mean_absolute_difference_in_changes_between_members_as_percent_of_their_mean_size": 17.2}, "DD-PBE0 against r²SCAN": {"on_each_member's_sign": {"agree": 16, "disagree": 0}, "on_each_pair's_order": {"agree": 105, "disagree": 3, "too_close_to_tell": 12}, "mean_difference": 0.0338, "mean_absolute_difference_as_percent_of_the_mean_size": 8.2, "mean_absolute_difference_in_changes_between_members_as_percent_of_their_mean_size": 20.0}, "HISS against r²SCAN": {"on_each_member's_sign": {"agree": 16, "disagree": 0}, "on_each_pair's_order": {"agree": 97, "disagree": 7, "too_close_to_tell": 16}, "mean_difference": 0.0787, "mean_absolute_difference_as_percent_of_the_mean_size": 17.0, "mean_absolute_difference_in_changes_between_members_as_percent_of_their_mean_size": 43.9}, "HSE06, relaxed against r²SCAN": {"on_each_member's_sign": {"agree": 15, "disagree": 0}, "on_each_pair's_order": {"agree": 93, "disagree": 2, "too_close_to_tell": 10}, "mean_difference": 0.034, "mean_absolute_difference_as_percent_of_the_mean_size": 6.6, "mean_absolute_difference_in_changes_between_members_as_percent_of_their_mean_size": 15.3}}}]}